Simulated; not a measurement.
{"formula": "Ca3BiP", "space_group": "Pnma", "property": "electric field gradients and quadrupole couplings", "method": {"name": "r²SCAN+rVV10", "program": "dft", "known_error": "In our tests on 74 crystals, 83 quadrupole couplings of various elements lay typically 10% from the measured ones, and within 25% four times in five, though small ones can be far off."}, "notes": ["The gradients are for atoms at rest. Vzz is the tensor's principal value of largest size. A coupling is the size of eQVzz/h, for the isotope's tabulated quadrupole moment Q (Stone, IAEA, INDC(NDS)-0833, 2021, and for Bi arXiv:2503.19488). A site's number counts its element's sites in the structure's order. The gradients are calculated with harder PAW data than usual, which can change the gradients at elements other than Bi by about a tenth.", "Spin–orbit coupling is left out, which can move the gradients at and beside Bi. In our tests it moved some heavy elements' by next to nothing, and Bi's in Bi₂Se₃ by over half.", "The remaining notes are on the crystal's structure and ground state.", "Without spin–orbit coupling, the gap in r²SCAN+rVV10 of a compound of Pb, Bi or Po can be far wider than the real one, as it is in PbTe and Bi₂Te₃.", "With spin–orbit coupling a gap in r²SCAN+rVV10 is usually too narrow, so it needn't be nearer the real one than the gap without."], "caution": "Some of these results are doubtful; see the notes after them.", "values": {"sites": {"Ca1": {"Vzz_1e21_V_per_m2": -5.21, "asymmetry": 0.58, "isotope": "43Ca", "quadrupole_coupling_size_MHz": 5.14, "highest_NQR_line_MHz": 1.06}, "Ca2": {"Vzz_1e21_V_per_m2": -5.02, "asymmetry": 0.22, "isotope": "43Ca", "quadrupole_coupling_size_MHz": 4.95, "highest_NQR_line_MHz": 1.06}, "Bi": {"Vzz_1e21_V_per_m2": -11.0, "asymmetry": 0.04, "Vzz_axis": "at 60° to its shortest bond (to Ca)", "isotope": "209Bi", "quadrupole_coupling_size_MHz": 112, "highest_NQR_line_MHz": 18.7}, "P": {"Vzz_1e21_V_per_m2": -1.27, "asymmetry": 0.88}}}, "structure": {"cell": {"a": 7.785, "b": 10.643, "c": 7.479}, "sites": [["Ca", "4c", 0.0385, 0.25, 0.0992], ["Ca", "8d", 0.1986, 0.0506, 0.6961], ["Bi", "4c", 0.4391, 0.25, 0.9842], ["P", "4a", 0, 0, 0]], "relaxed_in": "r²SCAN+rVV10", "starting_structure": "a calculated one from the Open Quantum Materials Database"}, "ground_state": {"method": "r²SCAN+rVV10", "program": "dft", "energy_above_hull_meV_per_atom": 0, "magnetic_order": "none"}, "notes_on_the_results": {"notes": ["Among the atoms of Bi, Vzz lies along 2 different directions.", "By Löwdin's projections, Bi's p orbital along the axis of Vzz holds 1.44 electrons, and the two across it 1.42 each on average. These counts move charge from anions to cations, so they compare only between sites with like neighbours, and to about 0.03 electron. In our tests an imbalance of under 0.2 electron followed the gradient poorly.", "Where the asymmetry is near 1, Vzz's sign and axis say little."]}, "run_times": {"this_property": ["r²SCAN+rVV10 single point with electric field gradients (20 atoms, 72 k-points, 800 eV cutoff): 40 s on 16 vCPUs (AMD EPYC).", "r²SCAN+rVV10 single point (20 atoms, 72 k-points): 20 s on 16 vCPUs (AMD EPYC).", "Together these used 16 vCPU-minutes."]}}